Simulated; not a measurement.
{"formula": "CrB", "space_group": "I4_1/amd", "property": "altermagnetism and spin splitting", "method": {"name": "r²SCAN", "program": "dft", "known_error": "Its classing of a given order agreed with a second analysis for all 137 antiferromagnets in our tests, so it is as sure as the calculated order and structure."}, "notes": ["In the calculated order, spins are opposed in half of the Cr–Cr pairs at 2.63 Å and in half at 2.69 Å. The real crystal's pattern can be another."], "caution": "The crystal's structure or ground state is in some doubt; see the notes after the results.", "values": {"is_altermagnet": false, "largest_spin_moment_within_a_sphere_μB": 0.45}, "structure": {"origin_choice": 2, "cell": {"a": 2.907, "c": 15.594}, "sites": [["Cr", "8e", 0, 0.25, 0.0724], ["B", "8e", 0, 0.25, 0.2174]], "relaxed_in": "r²SCAN", "starting_structure": "a calculated one from the Materials Project"}, "ground_state": {"method": "r²SCAN", "program": "dft", "energy_above_hull_meV_per_atom": 0, "magnetic_order": "antiferromagnetic", "kind_of_order_is_decided_in_this_method": false}, "notes_on_the_results": {"notes": ["It isn't an altermagnet, since a translation takes one spin's atoms to the other's, which makes the two spins' bands the same at every k-point. None of the orders that were searched is one.", "The remaining notes are on the crystal's structure and ground state.", "The magnetic order is undecided, since the lowest states are too close to rank with confidence. DFT often gives a metal weak moments that the real one lacks, so this one's may not be real."]}}